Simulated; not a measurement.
{"formula": "GdY2SbO7", "space_group": "Cmcm", "property": "electric field gradients and quadrupole couplings", "method": {"name": "r²SCAN", "program": "dft", "known_error": "In our tests on 74 crystals, none a known magnet or with a U, 83 quadrupole couplings lay typically 10% from the measured ones, but small ones can be far off, and in four salts with nearly degenerate d orbitals Fe's Mössbauer splittings were mostly 1.6 to 3 times too large."}, "notes": ["The gradients are for atoms at rest. Vzz is the tensor's principal value of largest size. A coupling is the size of eQVzz/h, for the isotope's tabulated quadrupole moment Q (Stone, IAEA, INDC(NDS)-0833, 2021). A site's number counts its element's sites in the structure's order.", "Spin–orbit coupling is left out, which can move the gradients at and beside Gd and Sb. In our tests it moved some heavy elements' by next to nothing, and Bi's in Bi₂Se₃ by over half.", "The gradient at Gd is less sure than the known error says: in our tests on three metals, Gd's was 0.4 to 1.6 times the measured one.", "The gradients are those of the magnetic state, whose order, uneven filling of the orbitals or slight distortion can give a site a gradient or an asymmetry that the structure's symmetry forbids. Where it makes a site's atoms differ, the largest is given. An NQR line leaves out the hyperfine field of that order, which would split it.", "The remaining notes are on the crystal's structure and ground state.", "The gap in r²SCAN is typically 20 to 30% too narrow, by our tests.", "r²SCAN can choose the wrong magnetic order, or give one to a crystal that really has none."], "caution": "Some of these results are doubtful; see the notes after them.", "values": {"sites": {"Gd": {"Vzz_1e21_V_per_m2": -21.1, "asymmetry": 0.97, "isotope": "155Gd", "quadrupole_coupling_size_MHz": 649, "highest_NQR_line_MHz": 372}, "Y": {"Vzz_1e21_V_per_m2": -8.52, "asymmetry": 0.72}, "Sb": {"Vzz_1e21_V_per_m2": 13.5, "asymmetry": 0.29, "Vzz_axis": "along c", "isotope": "121Sb", "quadrupole_coupling_size_MHz": 177, "highest_NQR_line_MHz": 52.2}, "O1": {"Vzz_1e21_V_per_m2": -2.66, "asymmetry": 0.63, "isotope": "17O", "quadrupole_coupling_size_MHz": 1.65, "highest_NQR_line_MHz": 0.463}, "O2": {"Vzz_1e21_V_per_m2": 6.97, "asymmetry": 1.0, "isotope": "17O", "quadrupole_coupling_size_MHz": 4.32, "highest_NQR_line_MHz": 1.14}, "O3": {"Vzz_1e21_V_per_m2": -0.5, "asymmetry": 0.79, "isotope": "17O", "quadrupole_coupling_size_MHz": 0.311, "highest_NQR_line_MHz": 0.085}, "O4": {"Vzz_1e21_V_per_m2": 7.71, "asymmetry": 0.16, "isotope": "17O", "quadrupole_coupling_size_MHz": 4.77, "highest_NQR_line_MHz": 1.43}}}, "structure": {"cell": {"a": 7.45, "b": 10.514, "c": 7.498}, "sites": [["Gd", "4a", 0, 0, 0], ["Y", "8g", 0.2343, 0.2655, 0.25], ["Sb", "4b", 0, 0.5, 0], ["O", "4c", 0, 0.1391, 0.25], ["O", "4c", 0, 0.4328, 0.25], ["O", "4c", 0, 0.8677, 0.25], ["O", "16h", 0.1949, 0.3751, 0.5298]], "relaxed_in": "r²SCAN", "starting_structure": "a calculated one from the Open Quantum Materials Database"}, "ground_state": {"method": "r²SCAN", "program": "dft", "energy_above_hull_meV_per_atom": 0, "magnetic_order": "antiferromagnetic"}, "notes_on_the_results": {"notes": ["By Löwdin's projections, Sb's p orbital along the axis of Vzz holds 0.58 electrons, and the two across it 0.60 each on average. These counts move charge from anions to cations, so they compare only between sites with like neighbours, and to about 0.03 electron. In our tests an imbalance of under 0.2 electron followed the gradient poorly.", "Where the asymmetry is near 1, Vzz's sign and axis say little."]}, "run_times": {"this_property": ["r²SCAN single point with electric field gradients (22 atoms, 128 k-points, spin-polarised): 56 s on 16 vCPUs (Intel Xeon).", "r²SCAN single point (22 atoms, 128 k-points, spin-polarised): 85 s on 16 vCPUs (Intel Xeon).", "Together these used 38 vCPU-minutes."]}}